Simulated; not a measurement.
{"material": "amorphous Hf₅₇Sr₄₃ oxide", "nominal_atomic_percent": {"Hf": 22.18, "O": 61.09, "Sr": 16.73}, "how_its_cells_were_made": "The learned potential PET-MAD-S 1.6 cooled 6 melts of about 99 atoms (starting temperature 4300 to 4500 K) at 95 to 99 K/ps, with its pressure corrected to DFT's, to 45% of their starting temperature, and then to 300 K in a few ps. VASP, in r²SCAN+rVV10 without spin, then relaxed each glass's atoms and volume at 0 K. Springs kept the hot anions from pairing. So fast a quench leaves more disorder than a real glass has, and the composition may really crystallise or unmix.", "cell": "Number 4 of 6. One cell's values scatter about the glass's.", "atoms_in_the_cell": {"Hf": 22, "O": 61, "Sr": 17}, "structure": {"method": "A learned potential's quench, last relaxed in r²SCAN+rVV10 by our DFT code.", "cubic_cell_side_angstrom": 11.442, "positions_angstrom": {"Hf": [[4.75, 8.11, 0.93], [0.35, 11.28, 8.25], [0.63, 4.9, 9.03], [3.09, 11.06, 6.46], [6.64, 4.54, 8.68], [9.04, 6.49, 7.47], [4.11, 4.69, 6.54], [9.28, 6.43, 4.2], [3.69, 7.3, 4.82], [3.85, 2.66, 9.38], [11.11, 10.85, 0.1], [3.76, 5.84, 10.43], [6.27, 1.25, 3.66], [4.67, 10.08, 3.89], [7.38, 8.82, 5.09], [11.11, 5.37, 1.17], [9.55, 2.03, 1.66], [8.65, 10.41, 8.3], [8.07, 4.96, 0.88], [3.33, 0.2, 1.31], [1.23, 0.63, 3.48], [1.7, 2.54, 7.0]], "O": [[2.62, 1.86, 2.31], [3.82, 2.7, 7.33], [2.32, 0.79, 8.1], [1.69, 9.87, 7.43], [4.73, 0.37, 5.01], [2.9, 10.77, 3.11], [10.74, 6.65, 2.73], [6.67, 8.53, 0.99], [3.73, 3.86, 11.09], [10.71, 1.55, 0.15], [1.91, 6.27, 9.8], [4.72, 7.67, 10.24], [11.25, 8.83, 0.4], [6.79, 10.42, 3.87], [10.4, 6.83, 5.9], [10.12, 11.06, 9.67], [5.9, 2.64, 9.36], [8.58, 4.33, 8.13], [4.6, 10.68, 7.65], [10.67, 6.17, 8.61], [5.65, 2.99, 2.91], [1.74, 1.04, 5.45], [6.04, 4.12, 6.76], [2.53, 3.87, 5.51], [3.73, 1.14, 10.89], [3.91, 6.28, 0.96], [8.15, 2.92, 0.31], [10.44, 10.34, 7.08], [1.23, 4.57, 1.93], [5.45, 8.44, 5.11], [7.44, 9.78, 6.74], [4.57, 5.47, 4.62], [6.65, 5.12, 10.86], [9.41, 4.56, 4.77], [9.3, 6.28, 0.18], [9.13, 8.23, 8.46], [7.31, 10.04, 9.76], [3.66, 6.69, 6.75], [5.22, 0.16, 2.06], [1.23, 11.38, 1.28], [0.27, 10.37, 3.81], [7.89, 1.2, 2.43], [10.86, 1.59, 3.2], [9.47, 10.83, 1.34], [1.83, 7.13, 4.27], [1.9, 3.24, 9.12], [9.82, 4.06, 1.82], [4.44, 4.87, 8.74], [0.46, 4.18, 7.11], [3.21, 9.41, 5.28], [8.33, 0.92, 7.93], [7.39, 1.92, 5.12], [11.3, 4.36, 10.78], [3.59, 9.71, 0.55], [11.29, 1.71, 7.74], [9.06, 8.62, 3.99], [4.15, 8.3, 2.88], [7.82, 5.89, 2.64], [7.02, 6.48, 8.25], [7.78, 6.85, 5.61], [1.07, 10.54, 10.03]], "Sr": [[1.53, 8.76, 2.32], [9.44, 2.26, 9.62], [6.1, 1.2, 7.12], [9.2, 8.33, 1.61], [5.37, 8.31, 7.69], [3.35, 10.34, 9.65], [9.43, 2.7, 6.35], [0.04, 8.22, 9.51], [5.75, 2.68, 0.46], [7.46, 7.66, 10.26], [1.45, 2.68, 0.25], [3.45, 4.19, 2.83], [0.38, 8.81, 5.66], [6.86, 4.46, 4.51], [7.15, 10.88, 0.6], [0.58, 5.1, 4.78], [9.39, 11.1, 3.9]]}}, "density": {"method": "The volume that VASP's r²SCAN+rVV10 gave after the learned potential's quench.", "known_error": "It was 4% from the measured density (root mean square) in 45 oxide glasses and dense films.", "g_per_cm3": 7.09}, "thermal_conductivity": {"method": "Calculated by the harmonic theory of Allen and Feldman, in r²SCAN+rVV10 without spin, by our plane-wave PAW DFT code. That relaxed the cell's atoms again at its volume, to 0.003 eV/Å, and found its force constants by perturbation theory, at 500 eV and Γ. They were interpolated to 4×4×4 wavevectors, with the long-ranged forces of the Born charges. A mode's diffusivity sums its couplings to the others by the heat flux, and we gave that sum's delta function a Gaussian's standard deviation of 0.93 meV, which is four spacings of the lower half of the modes. The modes have Bose–Einstein statistics, and the structure is frozen at every temperature. Anharmonicity, the long free paths of sound waves, any electrons' heat and a film's interfaces are left out.", "known_error": "It usually reads low, and it failed its check on films. For about 55 bulk oxide glasses at room temperature, it gave a median 0.8 of the measured value, and 0.65 to 1.1 for eight in ten. About a quarter of those were measured as diffusivities, which we multiplied by our own heat capacities. For 19 oxide and nitride films the median was 0.8 too, but that range was 0.5 to 1.6, and it predicted the changes between one laboratory's films no better than assuming none. In–Zn and In–Ga–Zn oxides read 0.45 to 0.75, and no oxide of Hf or Zr could be checked. Other temperatures are nearly unchecked, and the cold values can be much lower still, as Si₃N₄'s was at 100 K.", "cautions": ["Some of these results are doubtful; see the notes after them."], "at_300_k_w_per_m_k": 0.688, "along_x_y_and_z_at_300_k_w_per_m_k": [0.701, 0.674, 0.687], "by_temperature_w_per_m_k": {"100 K": 0.393, "150 K": 0.51, "200 K": 0.592, "250 K": 0.648, "300 K": 0.688, "400 K": 0.735, "500 K": 0.761, "600 K": 0.776}, "notes_on_the_results": {"cautions": ["In this cell, some interpolated modes away from Γ are imaginary, and are left out."]}}, "dielectric_response": {"method": "Perturbation theory in r²SCAN+rVV10 by our DFT code, on a shifted 2×2×2 mesh, with the ions' part from the harmonic modes at Γ. One soft mode can dominate that part in a cell.", "known_error": "These weren't themselves checked against measurements. In 356 oxide cells both constants were a median 2% above those of a method in VASP, whose static constant erred by about 25% against measured oxides. That one was 1.6 to 1.8 times too high for five of nine films with much La or Zr, and only 0.4 to 0.6 of the four highest measured constants, those of Nb₂O₅, SrTa₂O₆, LaLuO₃ and a bismuth borate.", "electronic_dielectric_constant": 3.71, "static_dielectric_constant": 16.0, "mean_born_charges_e": {"Hf": 4.58, "O": -2.35, "Sr": 2.51}}, "run_times": ["r²SCAN+rVV10 relaxation, perturbation theory with a field and Allen–Feldman sums in our DFT code (100 atoms): 898 s on 16 vCPUs (AMD EPYC)."]}